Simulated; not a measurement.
{"formula": "Hf8Pd3Zn", "space_group": "P4/mmm", "property": "relaxed structure and formation energy", "method": {"name": "r²SCAN", "program": "dft", "known_error": "On alloys and other crystals with few anions or none in our tests, it missed measured formation enthalpies by 0.05 eV per atom and volumes by 1.5% on average. Its competing phases and elements may have used any of our builds. Put on one zero, their energies agreed within 0.13 meV per atom in nine of ten, but about one magnetic run in fifty ended in another state."}, "notes": ["A learned potential took the relaxation's first steps, and DFT finished it. No distortion of lower symmetry was looked for, except any that an order of spins or orbitals brings, so the crystal may be unstable against one.", "The values with spin–orbit coupling rest on a further run, with no atom moved. All the others leave it out.", "The hull is built from a list of measured and predicted phases of these elements, in the same method. Most of those were relaxed by a learned potential and then loosely by DFT, which in a few left the potential's cell as it was.", "In our tests the cohesive energies of 22 transition metals missed by 0.4 eV per atom on average, and a compound carries its elements' errors in proportion.", "The states at the Fermi level are averaged over about 0.1 eV.", "A label such as Hf1 counts that element's sites, in the structure's order.", "The formation energy is relative to hcp Hf, fcc Pd (ferromagnetic in r²SCAN, unlike the real metal; the moments lower that metal by about 10 meV per Pd atom) and hcp Zn.", "Our list of phases has no other structure of this formula, so none was compared."], "values": {"formation_energy_eV_per_atom": -0.441, "energy_above_hull_meV_per_atom": 0, "cohesive_energy_eV_per_atom": 5.83, "band_gap_eV": 0.0, "states_at_fermi_level_per_eV_per_atom": 0.55, "unenhanced_sommerfeld_coefficient_mJ_per_K2_per_mol_of_atoms": 1.3, "density_g_per_cm3": 12.98, "volume_Å3_per_atom": 19.32, "magnetic_order": "none", "formation_energy_with_spin_orbit_eV_per_atom": -0.443, "band_gap_with_spin_orbit_eV": 0.0, "states_at_fermi_level_with_spin_orbit_per_eV_per_atom": 0.56, "dimensions_of_bonding": 3, "is_polar": false, "nearest_neighbours_Å": {"Hf–Pd": 2.87, "Hf–Zn": 2.89}, "neighbours": {"Hf1, Hf2 and Hf3": "4 Pd at 2.87 to 2.88 Å and 9 Hf at 3.05 to 3.46 Å", "Hf4": "4 Zn at 2.89 Å and 9 Hf (4 at 3.06, 4 at 3.25 and 1 at 3.50 Å)", "Pd1 and Pd2": "8 Hf at 2.87 to 2.88 Å and 4 Pd at 3.25 Å", "Zn": "8 Hf at 2.89 Å and 4 Zn at 3.25 Å"}, "lowest_mixture_of_other_formulas": [{"formula": "Hf2Pd", "space_group": "I4/mmm", "share_of_atoms": 0.5, "formation_energy_eV_per_atom": -0.514, "structure_is_from": "the Materials Project"}, {"formula": "Hf4PdZn", "space_group": "Cmmm", "share_of_atoms": 0.5, "formation_energy_eV_per_atom": -0.364, "structure_is_by_analogy": true}], "energy_above_that_mixture_meV_per_atom": -2}, "structure": {"cell": {"a": 3.255, "c": 21.892}, "sites": [["Hf", "2g", 0, 0, 0.1701], ["Hf", "2g", 0, 0, 0.3281], ["Hf", "2h", 0.5, 0.5, 0.0787], ["Hf", "2h", 0.5, 0.5, 0.4201], ["Pd", "1a", 0, 0, 0], ["Pd", "2h", 0.5, 0.5, 0.2494], ["Zn", "1b", 0, 0, 0.5]], "relaxed_in": "r²SCAN", "before_relaxation": {"source": "a guess, made by putting other elements into another crystal's structure, and relaxing or resizing it with learned potentials", "space_group": "P4/mmm", "cell": {"a": 3.234, "c": 22.157}, "sites": [["Hf", "2g", 0, 0, 0.1712], ["Hf", "2g", 0, 0, 0.3288], ["Hf", "2h", 0.5, 0.5, 0.0788], ["Hf", "2h", 0.5, 0.5, 0.421], ["Pd", "1a", 0, 0, 0], ["Pd", "2h", 0.5, 0.5, 0.2503], ["Zn", "1b", 0, 0, 0.5]]}}, "notes_on_the_results": {"notes": ["The relaxed crystal is itself among the listed phases, one built by analogy with a form of Zr₈Pd₃Ag.", "No lower state came from starting with parallel spins."]}, "run_times": {"relaxation_and_ground_state": ["The learned potential PET-MAD, first guess at the structure, which DFT may not use (12 atoms): 11 s on 4 vCPUs (AMD EPYC).", "r²SCAN single point, 5 runs (12 atoms): from 35 s (50 k-points, spin-polarised) to 53 s (484 k-points) on 4 vCPUs (Intel Xeon), summing to 3.3 min.", "r²SCAN relaxation, 2 runs (12 atoms, 5 steps): 9 s (162 k-points) and 29 s (484 k-points) on 16 vCPUs.", "r²SCAN single point with band energies (12 atoms, 196 k-points, bands at 120 k-points): 18 s on 16 vCPUs (Intel Xeon).", "r²SCAN single point with density of states (12 atoms, 98 k-points, 784-point k-mesh for the density of states): 8 s on 16 vCPUs (AMD EPYC).", "r²SCAN+SOC single point with density of states (12 atoms, 98 k-points, 784-point k-mesh for the density of states): 34 s on 16 vCPUs (AMD EPYC).", "Together these used 40 vCPU-minutes."]}}